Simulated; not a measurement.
{"formula": "Yb5Pb3", "space_group": "P6_3/mcm", "property": "orbital make-up of the electronic states", "method": {"name": "r²SCAN, with Löwdin's projections of the states", "program": "our DFT code", "known_error": "In our tests on 61 crystals, our DFT code and VASP agreed within 0.05 eV on a centre and 1 point on a share nine times in ten, but another choice of orbitals often changes a share by 10 to 60% of itself, and typically moves a centre by 0.1 eV, or by 0.3 for an early metal's d and 0.7 for a metal's p."}, "notes": ["Our DFT code projects the states on free atoms' orbitals, made orthogonal by Löwdin's method, and our own script averages over energy, so counts and shares are approximate.", "A shell's centre is the mean energy of the middle 80% of its filled states, over all its element's atoms, and its marks are the means around their 10% and 90% points. Its count includes its share of the bonds, so a formally empty shell has one too.", "Energies are from the Fermi level, and states are counted down to −12 eV, or −17 for Yb 5d, Pb 6s and Pb 6p. A shell may have gaps between its marks, so its centre is a mean and needn't be a level. Weight in a distant band can pull a mark far out, and the centre too.", "Densities of states are of both spins, and are converged to about 5%, except beside narrow peaks and in dips. Those at the Fermi level are averaged over about 0.1 eV, so beside a steep edge they take in its tail.", "The rest of the states lies in shells that aren't named, such as most elements' outer s, or in no orbital, as between the atoms. Most metals' empty p shells aren't projected on, so their neighbours' counts and shares take in part of that weight.", "The d shell of Yb is wide enough to take in part of the neighbours' states, so its weight in the filled states and at the Fermi level can be too high.", "These states are calculated without spin–orbit coupling, which would split Pb 6p and Yb 4f.", "The remaining notes are on the crystal's structure and ground state.", "r²SCAN binds trivalent Yb too weakly, by about 0.6 eV for each Yb atom beyond its usual error, and divalent YbCl₂ by 0.4, in our tests against measurement. It also puts Yb's filled 4f levels too high, which narrows the gap of a compound of divalent Yb or closes it."], "caution": "The crystal's structure or ground state is in some doubt; see the notes after the results.", "structure": {"cell": {"a": 9.199, "c": 6.812}, "sites": [["Yb", "4d", "1/3", "2/3", 0], ["Yb", "6g", 0.2742, 0, 0.25], ["Pb", "6g", 0.6223, 0, 0.25]], "relaxed_in": "r²SCAN", "starting_structure": "a measured one from the Crystallography Open Database"}, "values": {"filled_shells": {"Yb 5d": {"electrons_per_atom": 1.6, "centre_eV": -2.59, "lower_mark_eV": -8.5, "upper_mark_eV": -0.3}, "Yb 4f": {"electrons_per_atom": 13.8, "centre_eV": -0.36, "lower_mark_eV": -0.6, "upper_mark_eV": -0.1}, "Pb 6s": {"electrons_per_atom": 1.3, "centre_eV": -8.45, "lower_mark_eV": -9.0, "upper_mark_eV": -6.8}, "Pb 6p": {"electrons_per_atom": 3.0, "centre_eV": -1.59, "lower_mark_eV": -3.1, "upper_mark_eV": -0.4}}, "states_at_the_fermi_level_per_eV_per_atom": 2.32, "mean_states_per_eV_per_atom_in_ranges_from_the_fermi_level": {"−1.5 to 0 eV": 6.47, "−0.3 to 0 eV": 11.07, "0 to 0.3 eV": 0.75, "0 to 1.5 eV": 0.54}, "shares_at_the_fermi_level_percent": {"Yb 4f": 82, "Yb 5d": 9, "Pb 6p": 8, "the rest": 1}, "states_at_the_fermi_level_per_eV_per_atom_of_its_element": {"Yb 5d": 0.34, "Yb 4f": 3.03, "Pb 6s": 0.007, "Pb 6p": 0.51}}, "ground_state": {"method": "r²SCAN", "program": "our DFT code", "energy_above_hull_meV_per_atom": 0, "magnetic_order": "ferromagnetic", "kind_of_order_is_decided_in_this_method": false}, "notes_on_the_results": {"notes": ["Within 1.5 eV of the Fermi level the density of states, per eV and atom and averaged over about 0.1 eV, is highest (19.82) at −0.40 eV. It stays above half of that from −0.58 to −0.12 eV. Within 1.5 eV of the Fermi level it is lowest (0.17) at +0.40 eV.", "The remaining notes are on the crystal's structure and ground state.", "Learned potentials relaxed some other structures of this formula and put them higher, and DFT didn't calculate them, so one may still be lower.", "The magnetic order is undecided, since the lowest states are too close to rank with confidence. DFT often gives a metal weak moments that the real one lacks, so this one's may not be real.", "Spin–orbit coupling takes the ground state's density of states at the Fermi level from 2.32 to 5.83 per eV per atom. So large a change may come from a sharp peak, and is then unreliable."]}, "run_times": {"this_property": ["Our DFT code, r²SCAN single point with density of states (16 atoms, 5×5×5 k-mesh, 810-point k-mesh for the density of states, spin-polarised): 2.7 min on 16 vCPUs (AMD EPYC)."]}}